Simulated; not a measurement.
{"formula": "Cu3CoF8", "space_group": "P1", "property": "relaxed structure and formation energy", "method": {"name": "r²SCAN+U (U = 2.3 eV on Co)", "program": "dft", "known_error": "On oxides and halides with a U in our tests, it missed measured formation enthalpies by 0.03 eV per atom and volumes by 1% on average. Its competing phases and elements may have used any of our builds. Put on one zero, their energies agreed within 0.13 meV per atom in nine of ten, but about one magnetic run in fifty ended in another state."}, "notes": ["DFT took every step of the relaxation. No distortion of lower symmetry was looked for, except any that an order of spins or orbitals brings, so the crystal may be unstable against one.", "The hull is built from a list of measured and predicted phases of these elements, in the same method. Most of those were relaxed by a learned potential and then loosely by DFT, which in a few left the potential's cell as it was.", "The energies of the metals with a U, and of O₂, F₂ and Cl₂, each have a shift that is fitted to measured formation enthalpies.", "In our tests on fluorides of Cr and Co, the method favoured the metal's higher valence by about 0.2 eV per metal atom, which bears on the energy above the hull.", "A label such as Cu1 counts that element's sites, in the structure's order.", "The formation energy is relative to fcc Cu, Co's fitted energy and F₂'s fitted energy.", "Our list of phases has no other structure of this formula, so none was compared.", "Its gap is called direct or indirect in the zone of the magnetic cell, which is twice as large as the crystal's primitive cell and folds its bands.", "r²SCAN+U can choose the wrong magnetic order, or give one to a crystal that really has none.", "With a U, an order of the d orbitals can distort a crystal far more than it really does."], "caution": "Some of these results are doubtful; see the notes after them.", "values": {"formation_energy_eV_per_atom": -1.886, "energy_above_hull_meV_per_atom": 90, "band_gap_eV": 0.9, "gap_is_direct": true, "least_direct_gap_eV": 0.9, "density_g_per_cm3": 4.26, "volume_Å3_per_atom": 13.04, "magnetic_order": "antiferromagnetic", "kind_of_order_is_decided_in_this_method": true, "net_moment_μB_per_formula_unit": 0.0, "dimensions_of_bonding": 3, "is_polar": true, "nearest_neighbours_Å": {"Cu–F": 1.81, "Co–F": 1.95}, "neighbours": {"Cu1": "6 F (5 at 1.92 to 2.01 and 1 at 2.31 Å) [CuF₆ octahedron, uneven bonds, angles 78 to 103°]", "Cu2": "6 F at 1.82 to 2.38 Å", "Cu3": "6 F (5 at 1.81 to 2.16 and 1 at 2.47 Å)", "Co": "6 F at 1.95 to 2.15 Å [CoF₆ octahedron, uneven bonds, angles 79 to 100°]", "F1": "2 Cu at 1.82 and 1.98 Å (154° apart)", "F2 and F7": "3 Cu at 1.92 to 2.16 Å", "F3": "2 Cu at 1.88 and 2.14 Å and 1 Co at 2.03 Å", "F4": "1 Cu at 1.81 Å and 1 Co at 1.95 Å (Cu–F–Co 158°)", "F5": "3 Cu (1 at 2.00, 1 at 2.01 and 1 at 2.47 Å) and 1 Co at 2.15 Å", "F6": "2 Cu at 1.98 and 2.07 Å and 1 Co at 2.08 Å", "F8": "2 Co at 1.97 and 2.00 Å (161° apart) and 2 Cu at 2.31 and 2.38 Å"}, "shortest_distances_of_other_pairs_Å": {"Cu–Cu": 3.18, "Cu–Co": 3.21, "Co–Co": 3.92}, "lowest_mixture_of_other_formulas": [{"formula": "CuF2", "space_group": "P2_1/c", "share_of_atoms": 0.75, "formation_energy_eV_per_atom": -1.847, "structure_is_from": "the Materials Project"}, {"formula": "CoF2", "space_group": "P4_2/mnm", "share_of_atoms": 0.25, "formation_energy_eV_per_atom": -2.363, "structure_is_from": "the Materials Project"}], "energy_above_that_mixture_meV_per_atom": 90}, "structure": {"cell": {"a": 3.916, "b": 6.518, "c": 6.606, "alpha": 71.36, "beta": 89.51, "gamma": 78.87}, "sites": [["Cu", "1a", 0, 0, 0], ["Cu", "1a", 0.061, 0.8112, 0.5921], ["Cu", "1a", 0.3769, 0.4096, 0.0059], ["Co", "1a", 0.4433, 0.2155, 0.5973], ["F", "1a", 0.0574, 0.8351, 0.31], ["F", "1a", 0.0843, 0.746, 0.9046], ["F", "1a", 0.3471, 0.4775, 0.7064], ["F", "1a", 0.3845, 0.3713, 0.2899], ["F", "1a", 0.4858, 0.0516, 0.9376], ["F", "1a", 0.5456, 0.8961, 0.5792], ["F", "1a", 0.9001, 0.2917, 0.0245], ["F", "1a", 0.9556, 0.1669, 0.6333]], "relaxed_in": "r²SCAN+U (U = 2.3 eV on Co)", "before_relaxation": {"source": "a calculated one from the Alexandria database", "space_group": "Cm", "cell": {"a": 13.349, "b": 3.941, "c": 6.625, "beta": 109.37}, "sites": [["Cu", "2a", 0, 0, 0], ["Cu", "2a", 0.0929, 0, 0.5857], ["Cu", "2a", 0.2997, 0, 0.0167], ["Co", "2a", 0.393, 0, 0.6013], ["F", "2a", 0.0844, 0, 0.3], ["F", "2a", 0.1265, 0, 0.8976], ["F", "2a", 0.2676, 0, 0.7087], ["F", "2a", 0.3062, 0, 0.3027], ["F", "2a", 0.4765, 0, 0.9507], ["F", "2a", 0.5434, 0, 0.5658], ["F", "2a", 0.8531, 0, 0.0361], ["F", "2a", 0.9216, 0, 0.6554]]}}, "notes_on_the_results": {"notes": ["The crystal's relaxation began in space group Cm with 12 atoms in the primitive cell, and didn't keep that symmetry.", "Through its 6 F, Cu1 shares edges with 3 Cu and 2 Co, and corners with 4 Cu (Cu–F–Cu 140 to 155°). Through its 6 F, Cu2 shares edges with 2 Cu and 2 Co, and corners with 3 Cu (Cu–F–Cu 150 to 154°) and 1 Co. Through its 6 F, Cu3 shares edges with 3 Cu and 1 Co, and corners with 3 Cu (Cu–F–Cu 139 to 140°) and 1 Co. Through its 6 F, Co shares edges with 5 Cu, and corners with 2 Cu and 2 Co (Co–F–Co 161°).", "Occupations of the d shells' natural orbitals, out of 1 for each spin, with U = 2.3 eV on Co: Co, majority 1.00 × 3, 0.99 × 2 and minority 1.00, 0.99, 0.09, 0.08, 0.04.", "The electrons with a U may settle in several states, and this is the lowest that a search found in this cell. The orbitals with a U have less symmetry than the starting structure, and the atoms were free to follow.", "The crystal has moments on Cu, which has no U, and in our tests on such compounds the gap in r²SCAN+U was typically a third of HSE06's."]}, "run_times": {"relaxation_and_ground_state": ["The learned potential PET-OMat, first guess at the structure, which DFT may not use (12 atoms): 9 s on 4 vCPUs (Intel Xeon).", "r²SCAN+U single point, 14 runs: from 20 s (12 atoms, 140 k-points, light settings) to 74 s (12 atoms, 72 k-points, spin-polarised) on 4 vCPUs (AMD EPYC), summing to 8.0 min.", "r²SCAN+U single point, 60 runs (spin-polarised): from 12 s (24 atoms, 3×3×3 k-mesh, light settings) to 4.2 min (24 atoms, 140 k-points) on 16 vCPUs, summing to 35 min.", "r²SCAN+U search for the lowest filling of the orbitals, 6 runs (spin-polarised, light settings): from 40 s (24 atoms, 12 k-points) to 5.3 min (12 atoms, 24 k-points) on 4 vCPUs (AMD EPYC), summing to 17 min.", "r²SCAN+U relaxation, 11 runs (spin-polarised): from 13 s (12 atoms, 60 k-points, 2 steps) to 3.5 min (24 atoms, 64 k-points, 13 steps) on 16 vCPUs (AMD EPYC), summing to 17 min.", "r²SCAN+U single point, 4 runs (24 atoms, 80 k-points, spin-polarised, light settings): 23 to 26 s each on 16 vCPUs (AMD EPYC), summing to 1.7 min.", "r²SCAN+U single point with band energies, 2 runs (24 atoms, 144 k-points, spin-polarised): 67 s (bands at 47 k-points) and 2.4 min (bands at 246 k-points) on 16 vCPUs (AMD EPYC).", "Together these used 17 vCPU-hours."]}}